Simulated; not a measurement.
{"material": "amorphous SiO₂/largely crystalline HfO₂ with an oxide layer of 50% Nb and 50% Sc", "family": "dipole layers between amorphous silica and largely crystalline hafnia", "design": {"dopant": "Sc", "codopant": "Nb", "share": 50}, "added_cations_1e14_per_cm2": {"Nb": 3.63, "Sc": 3.63}, "method": "Learned potentials made this structure. NEP89 quenched the two films, and PET-MAD relaxed them, and then, with every mass set to 25 u, melted the middle of the stack at 5000 K, held it at 3200 K for 4.5 ps, cooled it to 1400 K in 9 ps and then to 100 K, and relaxed it. r²SCAN at 500 eV (PAW, Γ point, dipole correction) then relaxed it for up to 12 steps, towards 0.12 eV/Å. Atoms tagged 0 stayed where the potentials put them, and those tagged 2 moved as one body. The undoped stacks' and crystalline oxides' values were calculated beforehand in the DFT code, with the same PAW files. A threshold shift is the vacuum step of a blank, which is the same stack with a layer of HfO₂, less this stack's.", "check_against_measurements": "This method missed its check: for six elements, differences between mean shifts were 0.32 V off, where 0.25 was allowed and predicting no change gives 0.44. That supports a large change's direction, and not its size. The other quantities are unchecked. No measured shift was compared for Nb. Measured with Sc alone, in other stacks: −0.05 V for a whole film of its oxide, with fixed charge taken out (Adachi et al., ECS Transactions 11(4), 157, 2007).", "limits": "There is no silicon channel, gate metal or fixed charge, and the layer was put at the interface by hand. The potentials have no explicit long-range electrostatics. PET-MAD's energies favour large dipoles more than r²SCAN's do, so it probably exaggerates differences between layers. The slab's free faces can set its gap. The melt's height is fixed by an assumed volume for each oxide, which the added thickness mostly repeats.", "note": "This is one small glass. Its step scatters from glass to glass by 0.6 to 1.2 V, depending on the layer, so only the mean of many is a prediction. A state's shares are as the DFT code divides it among the atoms, and another division would give other shares.", "zero_of_the_shifts": "The blank only adds HfO₂ to HfO₂, which should shift nothing, yet its vacuum step lies 0.26 ± 0.05 V from that of the stack with no layer, for an unknown cause. So the zero of these shifts is unsure by about that much, and those from the blank were mostly more negative than the measured ones. This layer's mean shift is negative from the blank and positive from the stack with no layer, so the calculation doesn't show which way it moves a threshold.", "threshold_shift_of_all_cells_V": {"mean": -0.1, "standard_error": 0.065, "cells": 128, "mean_from_the_stack_with_no_layer": 0.164}, "r2SCAN": {"vacuum_step_hafnia_less_silica_eV": -1.456, "slab_gap_eV": 3.347, "highest_filled_state_shares": {"Si": 0.0, "O": 0.96, "Hf": 0.04, "Nb": 0.0, "Sc": 0.0}, "lowest_empty_state_shares": {"Si": 0.0, "O": 0.31, "Hf": 0.08, "Nb": 0.61, "Sc": 0.01}, "threshold_shift_V": 0.215, "largest_force_left_eV_per_angstrom": 0.105, "dopants": {"Nb": {"effective_coordination_number": 4.42, "oxygen_bond_angstrom": 1.907, "share_of_its_oxygens_on_Si": 0.37, "share_of_its_oxygens_on_Hf": 0.47}, "Sc": {"effective_coordination_number": 5.62, "oxygen_bond_angstrom": 2.109, "share_of_its_oxygens_on_Si": 0.39, "share_of_its_oxygens_on_Hf": 0.61}}, "Si_O_Si_bridges": 40, "oxygens_on_one_Si": 16, "O_O_bonds": 0}, "structure_from_the_learned_potentials": {"cell_angstrom": [10.5, 10.5, 29.0], "elements": "Si Si O O O O Si Si O Si Si Si O O Si O O O O O Si Si Si O Si Si O O Si Si O Si O O O O O Si Si O O O O O O O O O O O Si O Si O O O Si O O O Si O O O O O O O O Si Si O O O O O Hf Hf Hf O O O Hf O O O O O Hf O Hf O Hf O O O O Hf O O Hf O Hf Hf Hf O O Hf Hf O Hf O O O O O Hf O O O O O Hf Hf Hf O Hf O Hf O O O O O O Hf O O O O O Hf O Hf O Nb Sc O O O O O O Sc Nb O Sc O O Sc O O O Nb Nb O O O", "tags": "111011101000100000101010100111110001000011100110010010100101111001100101112111111212122221212121122212221112112222121112212121122211112222221121111111111111111111111111", "positions_angstrom": [[1.192, 10.032, 12.109], [8.25, 0.989, 9.224], [1.86, 5.676, 9.539], [2.651, 1.291, 7.205], [6.437, 10.124, 14.256], [7.41, 0.368, 11.96], [5.191, 9.004, 14.129], [8.625, 1.405, 6.095], [5.522, 6.391, 11.516], [2.862, 2.906, 7.135], [1.826, 6.92, 8.488], [10.411, 3.842, 6.046], [5.921, 7.616, 14.621], [6.499, 3.457, 7.369], [7.624, 4.631, 7.413], [4.256, 3.054, 6.214], [7.015, 5.874, 6.589], [8.949, 10.359, 5.673], [4.994, 8.921, 12.523], [7.37, 8.236, 5.547], [6.508, 0.919, 13.161], [3.783, 0.12, 7.242], [2.542, 4.252, 9.947], [3.461, 9.398, 6.211], [4.406, 7.51, 11.923], [7.291, 8.768, 8.753], [8.755, 1.414, 7.739], [6.259, 4.449, 15.524], [9.473, 4.798, 12.796], [7.683, 3.996, 10.304], [5.062, 1.533, 13.001], [2.294, 3.027, 14.914], [2.096, 7.242, 5.342], [6.136, 8.044, 7.863], [7.091, 1.838, 5.609], [4.024, 9.423, 15.093], [9.135, 4.276, 6.958], [0.604, 6.722, 5.829], [6.324, 7.329, 6.4], [3.176, 3.6, 8.594], [2.205, 3.126, 13.297], [10.26, 3.408, 12.658], [8.021, 2.436, 9.964], [7.843, 4.937, 8.976], [9.776, 2.42, 5.464], [7.667, 8.188, 10.236], [1.594, 8.373, 9.157], [1.421, 3.504, 6.629], [3.222, 7.095, 7.665], [8.503, 4.769, 11.496], [3.409, 7.758, 6.187], [8.639, 8.682, 7.794], [5.131, 4.806, 11.666], [4.869, 7.239, 5.678], [3.713, 7.967, 10.534], [10.0, 7.893, 5.564], [8.78, 8.806, 6.146], [2.282, 10.129, 10.928], [7.026, 10.352, 9.001], [6.16, 3.918, 10.82], [1.11, 2.677, 12.195], [5.128, 4.433, 13.245], [1.529, 3.199, 10.704], [5.224, 0.85, 7.018], [3.758, 9.966, 8.703], [10.44, 6.146, 12.816], [3.683, 4.564, 11.018], [0.204, 5.249, 5.209], [0.657, 6.54, 7.447], [2.881, 9.148, 9.802], [5.748, 2.313, 6.497], [9.257, 0.133, 10.153], [3.204, 1.712, 15.207], [6.678, 9.557, 16.617], [8.003, 2.6, 23.786], [4.324, 6.245, 16.721], [5.515, 5.951, 18.333], [10.484, 2.909, 17.526], [10.191, 9.673, 17.114], [9.27, 8.581, 18.438], [1.663, 4.298, 18.086], [2.754, 6.105, 23.779], [8.059, 7.718, 19.753], [10.445, 2.603, 23.729], [7.207, 1.985, 14.199], [8.005, 6.099, 23.781], [2.747, 9.604, 23.783], [10.399, 7.856, 21.772], [9.15, 7.852, 23.358], [1.883, 9.518, 20.066], [6.563, 9.6, 22.258], [9.98, 0.848, 18.155], [9.151, 0.849, 23.361], [6.773, 5.963, 20.132], [7.676, 4.347, 21.969], [7.856, 6.588, 16.229], [9.429, 4.652, 17.602], [3.897, 0.851, 23.359], [5.149, 0.85, 21.774], [7.678, 0.848, 21.972], [3.093, 0.058, 16.428], [5.15, 7.849, 21.772], [3.897, 7.853, 23.356], [3.9, 4.352, 23.36], [8.509, 1.149, 19.773], [2.228, 1.28, 17.88], [7.12, 2.632, 20.121], [1.314, 6.105, 22.252], [7.827, 8.357, 15.168], [3.917, 6.576, 19.472], [6.563, 6.099, 22.257], [7.677, 7.851, 21.97], [5.149, 4.35, 21.776], [10.401, 0.851, 21.773], [7.233, 9.722, 20.112], [10.446, 6.104, 23.726], [7.437, 1.059, 16.024], [7.31, 0.982, 18.185], [2.166, 2.571, 20.216], [2.427, 7.855, 21.964], [2.428, 0.854, 21.967], [1.424, 9.673, 16.241], [6.562, 2.597, 22.259], [2.752, 4.404, 19.732], [1.311, 9.604, 22.253], [4.858, 1.078, 19.163], [2.948, 0.766, 19.583], [10.441, 9.604, 23.728], [1.314, 2.603, 22.255], [2.752, 2.604, 23.784], [8.153, 8.479, 13.14], [6.373, 7.808, 18.54], [4.478, 4.116, 18.794], [0.922, 3.056, 15.741], [5.188, 9.6, 23.726], [9.15, 4.348, 23.356], [5.194, 2.6, 23.732], [5.196, 6.104, 23.732], [7.999, 9.6, 23.791], [2.428, 4.353, 21.969], [9.282, 6.199, 19.88], [8.403, 4.525, 19.566], [10.4, 4.349, 21.77], [5.911, 9.8, 18.405], [3.598, 6.844, 13.16], [8.028, 4.729, 16.04], [5.835, 2.622, 18.365], [1.568, 6.124, 20.181], [6.97, 4.47, 18.027], [3.31, 4.258, 15.345], [0.832, 1.082, 12.382], [8.779, 4.8, 14.282], [1.739, 7.39, 17.837], [2.404, 5.65, 16.719], [0.748, 7.5, 13.932], [9.603, 2.854, 19.515], [5.116, 2.802, 14.588], [8.66, 2.645, 16.42], [5.6, 1.857, 16.452], [4.67, 5.88, 14.638], [10.378, 9.088, 11.822], [1.695, 9.114, 13.376], [9.918, 7.929, 15.115], [8.502, 9.346, 11.503], [2.399, 7.695, 19.456], [3.848, 9.514, 18.185], [1.73, 6.532, 15.084], [8.912, 10.148, 15.678]]}, "structure_after_r2SCAN": {"cell_angstrom": [10.5, 10.5, 29.0], "elements": "Si Si O O O O Si Si O Si Si Si O O Si O O O O O Si Si Si O Si Si O O Si Si O Si O O O O O Si Si O O O O O O O O O O O Si O Si O O O Si O O O Si O O O O O O O O Si Si O O O O O Hf Hf Hf O O O Hf O O O O O Hf O Hf O Hf O O O O Hf O O Hf O Hf Hf Hf O O Hf Hf O Hf O O O O O Hf O O O O O Hf Hf Hf O Hf O Hf O O O O O O Hf O O O O O Hf O Hf O Nb Sc O O O O O O Sc Nb O Sc O O Sc O O O Nb Nb O O O", "tags": "111011101000100000101010100111110001000011100110010010100101111001100101112111111212122221212121122212221112112222121112212121122211112222221121111111111111111111111111", "positions_angstrom": [[1.24, 10.14, 12.101], [8.258, 0.99, 9.216], [1.856, 5.691, 9.543], [2.651, 1.291, 7.205], [6.536, 10.279, 14.16], [7.481, 0.445, 11.874], [5.299, 9.158, 14.019], [8.625, 1.405, 6.095], [5.552, 6.459, 11.372], [2.862, 2.906, 7.135], [1.826, 6.92, 8.488], [10.411, 3.842, 6.046], [6.041, 7.814, 14.592], [6.499, 3.457, 7.369], [7.624, 4.631, 7.413], [4.256, 3.054, 6.214], [7.015, 5.874, 6.589], [8.949, 10.359, 5.673], [5.142, 9.004, 12.413], [7.37, 8.236, 5.547], [6.606, 1.055, 13.066], [3.783, 0.12, 7.242], [2.557, 4.277, 9.934], [3.461, 9.398, 6.211], [4.491, 7.595, 11.874], [7.291, 8.768, 8.753], [8.755, 1.414, 7.739], [6.405, 4.607, 15.451], [9.526, 4.918, 12.72], [7.691, 3.993, 10.287], [5.161, 1.67, 12.914], [2.433, 3.263, 14.812], [2.096, 7.242, 5.342], [6.136, 8.044, 7.863], [7.091, 1.838, 5.609], [4.134, 9.64, 14.959], [9.135, 4.276, 6.958], [0.604, 6.722, 5.829], [6.324, 7.329, 6.4], [3.176, 3.6, 8.594], [2.302, 3.304, 13.204], [10.329, 3.531, 12.661], [8.04, 2.434, 9.961], [7.843, 4.937, 8.976], [9.776, 2.42, 5.464], [7.694, 8.199, 10.231], [1.577, 8.378, 9.146], [1.421, 3.504, 6.629], [3.222, 7.095, 7.665], [8.502, 4.774, 11.476], [3.409, 7.758, 6.187], [8.639, 8.682, 7.794], [5.165, 4.88, 11.579], [4.869, 7.239, 5.678], [3.659, 8.03, 10.566], [10.0, 7.893, 5.564], [8.78, 8.806, 6.146], [2.243, 10.234, 10.85], [7.026, 10.352, 9.001], [6.157, 3.934, 10.753], [1.163, 2.778, 12.188], [5.259, 4.56, 13.162], [1.538, 3.228, 10.67], [5.224, 0.85, 7.018], [3.758, 9.966, 8.703], [10.44, 6.296, 12.654], [3.695, 4.616, 10.998], [0.204, 5.249, 5.209], [0.657, 6.54, 7.447], [2.844, 9.186, 9.787], [5.748, 2.313, 6.497], [9.314, 0.132, 10.094], [3.351, 1.953, 15.103], [6.828, 9.838, 16.539], [8.35, 2.919, 23.656], [4.484, 6.464, 16.605], [5.738, 6.254, 18.182], [10.69, 3.142, 17.423], [10.344, 9.912, 16.898], [9.429, 8.807, 18.206], [1.85, 4.576, 17.951], [3.1, 6.424, 23.65], [8.289, 8.002, 19.606], [10.792, 2.922, 23.599], [7.327, 2.148, 14.059], [8.352, 6.418, 23.651], [3.093, 9.923, 23.653], [10.745, 8.174, 21.642], [9.496, 8.171, 23.228], [2.096, 9.827, 19.94], [6.91, 9.919, 22.128], [10.135, 1.082, 17.991], [9.497, 1.168, 23.231], [7.045, 6.254, 19.979], [8.023, 4.665, 21.839], [7.916, 6.803, 16.214], [9.631, 4.904, 17.482], [4.244, 1.17, 23.229], [5.496, 1.169, 21.644], [8.025, 1.166, 21.843], [3.279, 0.305, 16.308], [5.496, 8.168, 21.642], [4.244, 8.172, 23.226], [4.246, 4.671, 23.23], [8.724, 1.433, 19.624], [2.37, 1.572, 17.744], [7.36, 2.936, 19.993], [1.66, 6.424, 22.123], [7.92, 8.573, 15.14], [4.191, 6.948, 19.326], [6.91, 6.418, 22.128], [8.024, 8.17, 21.841], [5.496, 4.669, 21.646], [10.747, 1.17, 21.643], [7.516, 10.031, 19.981], [10.793, 6.423, 23.596], [7.606, 1.325, 15.917], [7.477, 1.279, 18.072], [2.365, 2.888, 20.073], [2.774, 8.174, 21.834], [2.775, 1.173, 21.837], [1.598, 9.974, 16.094], [6.909, 2.916, 22.129], [2.948, 4.715, 19.582], [1.657, 9.923, 22.123], [5.027, 1.381, 19.068], [3.116, 1.078, 19.438], [10.788, 9.923, 23.598], [1.66, 2.922, 22.125], [3.099, 2.923, 23.654], [8.211, 8.572, 13.11], [6.555, 8.122, 18.454], [4.687, 4.434, 18.691], [1.06, 3.297, 15.629], [5.535, 9.919, 23.596], [9.497, 4.667, 23.226], [5.541, 2.919, 23.602], [5.542, 6.423, 23.602], [8.345, 9.919, 23.661], [2.775, 4.672, 21.839], [9.53, 6.497, 19.763], [8.653, 4.818, 19.442], [10.746, 4.668, 21.64], [6.102, 10.102, 18.322], [3.786, 6.961, 13.179], [8.17, 4.938, 15.984], [6.021, 2.915, 18.264], [1.846, 6.445, 20.042], [7.17, 4.72, 17.924], [3.444, 4.489, 15.236], [0.909, 1.186, 12.438], [8.868, 5.016, 14.214], [1.982, 7.679, 17.684], [2.534, 5.913, 16.555], [0.72, 7.65, 13.802], [9.844, 3.126, 19.399], [5.245, 2.958, 14.482], [8.817, 2.906, 16.316], [5.738, 2.058, 16.356], [4.911, 6.022, 14.582], [10.416, 9.188, 11.886], [1.813, 9.187, 13.31], [10.012, 8.177, 15.097], [8.534, 9.398, 11.459], [2.659, 8.025, 19.291], [4.025, 9.801, 18.092], [1.674, 6.63, 14.919], [9.029, 10.413, 15.513]]}, "run_times": ["melt and quench of 2 cells with the learned potential PET-MAD, 64 runs (168 atoms): 2,104 to 5,550 s each on 4 vCPUs (AMD EPYC, Intel Xeon).", "r²SCAN relaxation, 128 runs (168 atoms): 101 to 1,248 s each on 16 vCPUs (AMD EPYC, Intel Xeon).", "HSE06 single point, 4 runs (168 atoms): 422 to 907 s each on 16 vCPUs (AMD EPYC, Intel Xeon)."]}